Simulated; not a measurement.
{"formula": "Yb2Co17", "space_group": "P6_3/mmc", "property": "relaxed structure and formation energy", "method": {"name": "r²SCAN", "program": "our DFT code", "known_error": "On magnetic metals in our tests, it missed measured formation enthalpies by 0.08 eV per atom and volumes by 2% on average. Its competing phases and elements may have used any of our builds. Put on one zero, their energies agreed within 0.13 meV per atom in nine of ten, but about one magnetic run in fifty ended in another state."}, "notes": ["A learned potential took the relaxation's first steps, and DFT finished it. No distortion of lower symmetry was looked for, except any that an order of spins or orbitals brings, so the crystal may be unstable against one.", "The values with spin–orbit coupling rest on a further run, with no atom moved and the spins started along c. All the others leave it out. In our tests on six compounds, our DFT code and VASP differed by 0.01 eV per atom on average in the coupling's effect on the formation energy.", "The hull is built from a list of measured and predicted phases of these elements, in the same method. Most of those were relaxed by a learned potential and then loosely by DFT, which in a few left the potential's cell as it was.", "In our tests the cohesive energies of 22 transition metals missed by 0.4 eV per atom on average, and a compound carries its elements' errors in proportion.", "The states at the Fermi level are averaged over about 0.1 eV.", "A label such as Yb1 counts that element's sites, in the structure's order.", "The formation energy is relative to fcc Yb and ferromagnetic fcc Co (lower in r²SCAN than its usual form).", "r²SCAN binds trivalent Yb too weakly, by about 0.6 eV for each Yb atom beyond its usual error, and divalent YbCl₂ by 0.4, in our tests against measurement. It also puts Yb's filled 4f levels too high, which narrows the gap of a compound of divalent Yb or closes it. r²SCAN puts the magnetic metals Cr, Fe and Co too low in energy beside many of their compounds, so one that has been made can seem unstable, most of all where that element is among its competing phases. In our tests, the formation energies of CoSb, Co₂P, Zr₂Co, HfCo₂, FeGe, FeSi and Cr₃Si lay about 0.1 to 0.2 eV per atom above measured ones, but those of Pt's alloys with Cr or Fe (CrPt₃, FePt, FePt₃ and Fe₃Pt) lay about as far below.", "r²SCAN can give a metal moments that are too large, or that the real one lacks, and can choose the wrong order."], "caution": "Some of these results are doubtful; see the notes after them.", "structure": {"cell": {"a": 8.241, "c": 8.041}, "sites": [["Yb", "2b", 0, 0, 0.25], ["Yb", "2c", "1/3", "2/3", 0.25], ["Co", "4f", "1/3", "2/3", 0.6073], ["Co", "6g", 0.5, 0, 0], ["Co", "12j", 0.3715, 0.0426, 0.25], ["Co", "12k", 0.1665, 0.333, 0.0166]], "relaxed_in": "r²SCAN", "before_relaxation": {"source": "a calculated one from the Materials Project", "space_group": "P6_3/mmc", "cell": {"a": 8.25, "c": 8.076}, "sites": [["Yb", "2b", 0, 0, 0.25], ["Yb", "2c", "1/3", "2/3", 0.25], ["Co", "4f", "1/3", "2/3", 0.606], ["Co", "6g", 0.5, 0, 0], ["Co", "12j", 0.3741, 0.0458, 0.25], ["Co", "12k", 0.1668, 0.3336, 0.0229]]}}, "values": {"formation_energy_eV_per_atom": -0.033, "energy_above_hull_meV_per_atom": 0, "cohesive_energy_eV_per_atom": 4.48, "band_gap_eV": 0.0, "states_at_fermi_level_per_eV_per_atom": 0.99, "unenhanced_sommerfeld_coefficient_mJ_per_K2_per_mol_of_atoms": 2.33, "density_g_per_cm3": 9.47, "volume_Å3_per_atom": 12.44, "magnetic_order": "ferromagnetic", "kind_of_order_is_decided_in_this_method": false, "net_moment_μB_per_formula_unit": 29.87, "formation_energy_with_spin_orbit_eV_per_atom": -0.044, "band_gap_with_spin_orbit_eV": 0.0, "states_at_fermi_level_with_spin_orbit_per_eV_per_atom": 1.16, "dimensions_of_bonding": 3, "is_polar": false, "nearest_neighbours_Å": {"Co–Co": 2.29, "Yb–Co": 2.87}, "neighbours": {"Yb1": "18 Co (6 at 2.90, 6 at 3.03 and 6 at 3.20 Å)", "Yb2": "20 Co at 2.87 to 3.11 Å", "Co1": "13 Co at 2.29 to 2.67 Å and 1 Yb at 2.87 Å", "Co2": "10 Co (8 at 2.38 and 2 at 2.53 Å) and 2 Yb at 3.11 Å [icosahedron]", "Co3": "10 Co at 2.36 to 2.67 Å and 2 Yb at 2.90 and 2.95 Å [distorted icosahedron]", "Co4": "9 Co at 2.38 to 2.58 Å and 3 Yb (2 at 3.03 and 1 at 3.20 Å) [distorted icosahedron]"}, "lowest_mixture_of_other_formulas": [{"formula": "Co", "share_of_atoms": 0.526}, {"formula": "Yb2Co7", "space_group": "R-3m", "share_of_atoms": 0.474, "formation_energy_eV_per_atom": -0.046, "structure_is_by_analogy": true}], "energy_above_that_mixture_meV_per_atom": -12}, "measured": ["Measured: density 9.248 g/cm³ (Th2Ni17 type, X-ray density).", "Measured: saturation moment per atom 1.08 μB (Th2Ni17 type, 4.2 K)."], "notes_on_the_results": {"notes": ["Another structure of this formula, one built by analogy with a form of Ho₂Co₁₇, in space group R-3m, lies 2 meV per atom below the crystal, which counts as a tie, and has nearly the same volume.", "The relaxed crystal is itself among the listed phases, one from the Materials Project, and the Materials Project or the COD lists a sample in its space group.", "The magnetic order is undecided, since a search that included doubled cells couldn't be completed, and an order in one may lie lower.", "Spin–orbit coupling's change in the states at the Fermi level is so large that it may come from a sharp peak in the density of states, and is then unreliable."]}, "run_times": {"relaxation_and_ground_state": ["The learned potential PET-OMat, first guess at the structure, which DFT may not use (38 atoms): 9 s on 4 vCPUs (AMD EPYC).", "Our DFT code, r²SCAN single point (38 atoms, 3×3×3 k-mesh, spin-polarised): 73 s on 4 vCPUs (Intel Xeon).", "Our DFT code, r²SCAN single point, 12 runs (38 atoms): from 36 s (5×5×5 k-mesh, light settings) to 4.0 min (5×5×5 k-mesh, spin-polarised, light settings) on 16 vCPUs, summing to 18 min.", "Our DFT code, r²SCAN relaxation, 3 runs (38 atoms, spin-polarised): from 89 s (5×5×5 k-mesh, 7 steps) to 2.6 min (5×5×5 k-mesh, 6 steps) on 16 vCPUs (Intel Xeon), summing to 6.3 min.", "Our DFT code, r²SCAN single point, with its SCF unconverged, 6 runs (38 atoms, 5×5×5 k-mesh, spin-polarised, light settings): 3.1 to 17 min each on 16 vCPUs, summing to 60 min.", "Our DFT code, r²SCAN single point, 6 runs (38 atoms, 5×5×5 k-mesh, spin-polarised, light settings): 16 to 39 min each on 32 vCPUs (Intel Xeon), summing to 2.3 h.", "Our DFT code, r²SCAN single point, unfinished (76 atoms, 90 k-points, spin-polarised, light settings): 5.0 h on 16 vCPUs (Intel Xeon).", "Our DFT code, r²SCAN relaxation, with its SCF unconverged (38 atoms, 5×5×5 k-mesh, spin-polarised): 8.0 min on 16 vCPUs (Intel Xeon).", "Our DFT code, r²SCAN relaxation (38 atoms, 5×5×5 k-mesh, spin-polarised, 7 steps): 77 min on 32 vCPUs (Intel Xeon).", "Our DFT code, r²SCAN single point with band energies (38 atoms, 6×6×6 k-mesh, bands at 58 k-points, spin-polarised): 4.3 min on 16 vCPUs (Intel Xeon).", "Our DFT code, r²SCAN single point with density of states (38 atoms, 4×4×4 k-mesh, 8×8×8 k-mesh for the density of states, spin-polarised): 82 s on 16 vCPUs (Intel Xeon).", "Our DFT code, r²SCAN+SOC single point with density of states (38 atoms, 4×4×4 k-mesh, 8×8×8 k-mesh for the density of states): 2.5 min on 16 vCPUs (AMD EPYC).", "Together these used 222 vCPU-hours."]}}